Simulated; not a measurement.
{"formula": "Cs2U2ZrSe6", "space_group": "C2/m", "property": "Bader charges", "method": {"name": "r²SCAN+rVV10, with Bader's analysis of the density", "program": "our DFT code", "known_error": "In our tests on over 100 crystals, our DFT code's and VASP's mean charges of an element differed by 0.01 e in the median, and by about 0.3 e at most, in perchlorates, where our DFT code's match a calculation with all the electrons."}, "notes": ["A Bader charge is not an oxidation state: in a salt it's usually smaller, and in an alloy it also counts how the atoms share the space.", "Our own script averages the atoms' charges, and gives any maximum of the density on a bond between two like atoms of a non-metal or metalloid to those atoms.", "Electrons between the atoms, as in an electride, count as an atom's unless the density has a maximum there.", "The values leave out spin–orbit coupling.", "The remaining notes are on the crystal's structure and ground state.", "A partly filled 5f shell has several states in r²SCAN, and a calculation can end in one that is up to 0.1 eV per atom above the lowest, with another gap and another ranking of the magnetic orders.", "The ground state's moments on uranium are the spins alone, without the orbital moments that spin–orbit coupling brings. The real moments on uranium, and their order, may be quite different, or they may vanish.", "r²SCAN puts the filled 5f levels of uranium too high and the empty ones too low, which can close a gap, and then makes its magnetic order unreliable.", "r²SCAN+rVV10 can give a metal moments that are too large, or that the real one lacks, and can choose the wrong order."], "caution": "The crystal's structure or ground state is in some doubt; see the notes after the results.", "values": {"mean_charges_e": {"Cs": 0.8, "U": 1.85, "Zr": 1.98, "Se": -1.21}, "mean_basin_volumes_Å3": {"Cs": 38.3, "U": 22.1, "Zr": 14.3, "Se": 36.9}}, "structure": {"cell": {"a": 7.157, "b": 12.299, "c": 8.858, "beta": 106.03}, "sites": [["Cs", "4g", 0, 0.1703, 0], ["U", "4h", 0, 0.3331, 0.5], ["Zr", "2c", 0, 0, 0.5], ["Se", "4i", 0.2507, 0, 0.315], ["Se", "8j", 0.2224, 0.1565, 0.6862]], "relaxed_in": "r²SCAN+rVV10", "starting_structure": "a calculated one from the Alexandria database"}, "ground_state": {"method": "r²SCAN+rVV10", "program": "our DFT code", "energy_above_hull_meV_per_atom": 18, "magnetic_order": "ferromagnetic", "kind_of_order_is_decided_in_this_method": false}, "notes_on_the_results": {"notes": ["The basins leave out 5% of the cell, where the density is under 0.001 electrons per bohr³.", "The remaining notes are on the crystal's structure and ground state.", "The magnetic order is undecided, since an order that lay near or below parallel spins in rougher runs has no final run on this structure.", "The ground state's bands, in r²SCAN+rVV10, touch or overlap only slightly, and that functional can close a real gap.", "Spin–orbit coupling takes the ground state's density of states at the Fermi level from 0.10 to 0.14 per eV per atom."]}, "run_times": {"this_property": ["Our DFT code, r²SCAN+rVV10 single point with Bader charges, with its SCF unconverged (22 atoms, 140 k-points, spin-polarised): 23 min on 16 vCPUs (Intel Xeon).", "Our DFT code, r²SCAN+rVV10 single point with Bader charges (22 atoms, 140 k-points, spin-polarised): 47 min on 32 vCPUs (Intel Xeon).", "Together these used 31 vCPU-hours."]}}